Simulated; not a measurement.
{"series": "A film of a polar (Pca2₁) fluorite-type crystal (001), 8 cation planes thick, at the polar bulk's lattice, between N-ended MoN(0001) electrodes", "what_changes": "the film", "about": "These values are gathered from the members' own records, and the series may have further members that aren't given here. A pair of members is compared in the methods that have both. The methods disagree on it if two put it in opposite orders, each by more than any stated margin, and it's otherwise too close to tell if one is within that margin. Signs are counted likewise. A percentage is null where the mean size is within the margin. Agreement between methods doesn't show that they're right.", "quantities": [{"quantity": "the upward polarisation in the film's middle, as a share of the bulk's at the same strain, after relaxing from the upward state", "methods_and_checks": ["Each is a shorted, periodic stack at 0 K, relaxed in r²SCAN+rVV10 in VASP from one domain, with interfaces that the learned potential PET-MAD proposed. The other methods are single points on that structure. The electrodes are strained onto the film, by amounts and in cells that can differ between members. An alloy is one ordered arrangement. A stack with an electrode of pure Fe, Co or Ni has collinear spin, and any other has no spin, even if it's magnetic. The barriers' changes on switching also miss our mark. Eight are a mean of 0.7 eV (130%) from measured ones, which is worse than guessing no change. SrRuO₃'s screening length on BaTiO₃ is 2.1 and 3.4 times two measured ones. An electrode twice as thick moved two stacks' changes by 0.05 eV (14 and 10%). Faces of nearly the same energy can have very different barriers, and the search can miss a lower one. Between HfO₂, Hf₀.₅Zr₀.₅O₂ and ZrO₂ on one electrode, beyond the usual shift between those films, 30% of the barriers differed by over 0.25 eV (14% of their mean), and the worst by 2.5 eV, which can reverse the change on switching. So such a difference may come from the face that was found, and not from the film or electrode."], "members": [{"member": "HfO₂", "note": "Its cell has 79 Å², with an electrode strained by up to 6%. Polarised upwards: Its middle is no longer one crystal: its layers differ, or its cells side by side do, as in domains. So no barrier or polarisation is given. The film is reconstructed at both faces, which can move a barrier by several tenths of an eV. It has doubts on a distorted electrode."}, {"member": "Hf₀.₅Zr₀.₅O₂", "note": "Its cell has 26 Å², with an electrode strained by up to 8%. The film is reconstructed at the face that the polarisation points away from, which can move a barrier by several tenths of an eV. It has doubts on a distorted electrode and the k-mesh.", "r²SCAN+rVV10": 1.08}, {"member": "ZrO₂", "note": "Its cell has 27 Å², with an electrode strained by up to 8%. The film is reconstructed at the face that the polarisation points towards, which can move a barrier by several tenths of an eV. It has doubts on a distorted electrode.", "r²SCAN+rVV10": 1.37}]}, {"quantity": "the electron barrier with the polarisation pointing away from the electrode, where HSE06 was also run in the whole stack, in eV", "methods_and_checks": ["Each is a shorted, periodic stack at 0 K, relaxed in r²SCAN+rVV10 in VASP from one domain, with interfaces that the learned potential PET-MAD proposed. The other methods are single points on that structure. The electrodes are strained onto the film, by amounts and in cells that can differ between members. An alloy is one ordered arrangement. A stack with an electrode of pure Fe, Co or Ni has collinear spin, and any other has no spin, even if it's magnetic. A barrier is the distance from the Fermi level to the film's band edge, extrapolated to its outermost cations along the straight line of the electrostatic potential at its middle's atoms, whose slope is the field. In a polar (001) fluorite that line is fitted with a tail from each face, which falls to 31% a plane, so its field is the one that the middle would have without the faces' distortions. The values with HSE06's edges are r²SCAN+rVV10's, moved by HSE06's shift of the edge in the film's bulk, so for one bulk their changes are r²SCAN+rVV10's own. These ideal interfaces miss our marks against measured ones, which are rough, oxidised and full of defects. Our 52 barriers with HSE06's edges are a mean of 0.6 eV (28%) off, counting three that we couldn't calculate as wholly wrong, and their changes between electrodes 0.47 eV (94%), with 71% of signs right. In GaN the Fermi level always came out too near the valence band, by up to 1.2 eV. In our own tests, HSE06 in the whole stack differed from its edges alone by a mean of 0.15 eV, and by up to 0.7 (25%). An electrode twice as thick moved two stacks' barriers by up to 0.07 eV (3%), and Quantum ESPRESSO matched VASP's PBEsol barriers to a mean of 0.01 eV (under 1%). Faces of nearly the same energy can have very different barriers, and the search can miss a lower one. Between HfO₂, Hf₀.₅Zr₀.₅O₂ and ZrO₂ on one electrode, beyond the usual shift between those films, 30% of the barriers differed by over 0.25 eV (14% of their mean), and the worst by 2.5 eV, which can reverse the change on switching. So such a difference may come from the face that was found, and not from the film or electrode."], "members": [{"member": "Hf₀.₅Zr₀.₅O₂", "note": "Its cell has 26 Å², with an electrode strained by up to 8%. The film is reconstructed at the face that the polarisation points away from, which can move a barrier by several tenths of an eV. It has doubts on a distorted electrode and the k-mesh.", "HSE06's edges on r²SCAN+rVV10's line-up": 2.93, "HSE06 in the whole stack": 2.98}, {"member": "ZrO₂", "note": "Its cell has 27 Å², with an electrode strained by up to 8%. The film is reconstructed at the face that the polarisation points towards, which can move a barrier by several tenths of an eV. It has doubts on a distorted electrode.", "HSE06's edges on r²SCAN+rVV10's line-up": 1.98, "HSE06 in the whole stack": 1.94}], "agreement": {"margin": 0.05, "HSE06 in the whole stack against HSE06's edges on r²SCAN+rVV10's line-up": {"on_each_member's_sign": {"agree": 2, "disagree": 0}, "on_each_pair's_order": {"agree": 1, "disagree": 0}, "mean_difference": 0.005, "mean_absolute_difference_as_percent_of_the_mean_size": 1.8, "mean_absolute_difference_in_changes_between_members_as_percent_of_their_mean_size": 9.5}}}, {"quantity": "the electron barrier with the polarisation pointing towards the electrode, where HSE06 was also run in the whole stack, in eV", "methods_and_checks": ["Each is a shorted, periodic stack at 0 K, relaxed in r²SCAN+rVV10 in VASP from one domain, with interfaces that the learned potential PET-MAD proposed. The other methods are single points on that structure. The electrodes are strained onto the film, by amounts and in cells that can differ between members. An alloy is one ordered arrangement. A stack with an electrode of pure Fe, Co or Ni has collinear spin, and any other has no spin, even if it's magnetic. A barrier is the distance from the Fermi level to the film's band edge, extrapolated to its outermost cations along the straight line of the electrostatic potential at its middle's atoms, whose slope is the field. In a polar (001) fluorite that line is fitted with a tail from each face, which falls to 31% a plane, so its field is the one that the middle would have without the faces' distortions. The values with HSE06's edges are r²SCAN+rVV10's, moved by HSE06's shift of the edge in the film's bulk, so for one bulk their changes are r²SCAN+rVV10's own. These ideal interfaces miss our marks against measured ones, which are rough, oxidised and full of defects. Our 52 barriers with HSE06's edges are a mean of 0.6 eV (28%) off, counting three that we couldn't calculate as wholly wrong, and their changes between electrodes 0.47 eV (94%), with 71% of signs right. In GaN the Fermi level always came out too near the valence band, by up to 1.2 eV. In our own tests, HSE06 in the whole stack differed from its edges alone by a mean of 0.15 eV, and by up to 0.7 (25%). An electrode twice as thick moved two stacks' barriers by up to 0.07 eV (3%), and Quantum ESPRESSO matched VASP's PBEsol barriers to a mean of 0.01 eV (under 1%). Faces of nearly the same energy can have very different barriers, and the search can miss a lower one. Between HfO₂, Hf₀.₅Zr₀.₅O₂ and ZrO₂ on one electrode, beyond the usual shift between those films, 30% of the barriers differed by over 0.25 eV (14% of their mean), and the worst by 2.5 eV, which can reverse the change on switching. So such a difference may come from the face that was found, and not from the film or electrode."], "members": [{"member": "Hf₀.₅Zr₀.₅O₂", "note": "Its cell has 26 Å², with an electrode strained by up to 8%. The film is reconstructed at the face that the polarisation points away from, which can move a barrier by several tenths of an eV. It has doubts on a distorted electrode and the k-mesh.", "HSE06's edges on r²SCAN+rVV10's line-up": 3.61, "HSE06 in the whole stack": 3.72}, {"member": "ZrO₂", "note": "Its cell has 27 Å², with an electrode strained by up to 8%. The film is reconstructed at the face that the polarisation points towards, which can move a barrier by several tenths of an eV. It has doubts on a distorted electrode.", "HSE06's edges on r²SCAN+rVV10's line-up": 3.78, "HSE06 in the whole stack": 4.03}], "agreement": {"margin": 0.05, "HSE06 in the whole stack against HSE06's edges on r²SCAN+rVV10's line-up": {"on_each_member's_sign": {"agree": 2, "disagree": 0}, "on_each_pair's_order": {"agree": 1, "disagree": 0}, "mean_difference": 0.18, "mean_absolute_difference_as_percent_of_the_mean_size": 4.9, "mean_absolute_difference_in_changes_between_members_as_percent_of_their_mean_size": 82.4}}}, {"quantity": "the electron barrier at the top electrode, with the polarisation pointing towards it, with HSE06's band edges, in eV", "methods_and_checks": ["Each is a shorted, periodic stack at 0 K, relaxed in r²SCAN+rVV10 in VASP from one domain, with interfaces that the learned potential PET-MAD proposed. The other methods are single points on that structure. The electrodes are strained onto the film, by amounts and in cells that can differ between members. An alloy is one ordered arrangement. A stack with an electrode of pure Fe, Co or Ni has collinear spin, and any other has no spin, even if it's magnetic. A barrier is the distance from the Fermi level to the film's band edge, extrapolated to its outermost cations along the straight line of the electrostatic potential at its middle's atoms, whose slope is the field. In a polar (001) fluorite that line is fitted with a tail from each face, which falls to 31% a plane, so its field is the one that the middle would have without the faces' distortions. The values with HSE06's edges are r²SCAN+rVV10's, moved by HSE06's shift of the edge in the film's bulk, so for one bulk their changes are r²SCAN+rVV10's own. These ideal interfaces miss our marks against measured ones, which are rough, oxidised and full of defects. Our 52 barriers with HSE06's edges are a mean of 0.6 eV (28%) off, counting three that we couldn't calculate as wholly wrong, and their changes between electrodes 0.47 eV (94%), with 71% of signs right. In GaN the Fermi level always came out too near the valence band, by up to 1.2 eV. In our own tests, HSE06 in the whole stack differed from its edges alone by a mean of 0.15 eV, and by up to 0.7 (25%). An electrode twice as thick moved two stacks' barriers by up to 0.07 eV (3%), and Quantum ESPRESSO matched VASP's PBEsol barriers to a mean of 0.01 eV (under 1%). Faces of nearly the same energy can have very different barriers, and the search can miss a lower one. Between HfO₂, Hf₀.₅Zr₀.₅O₂ and ZrO₂ on one electrode, beyond the usual shift between those films, 30% of the barriers differed by over 0.25 eV (14% of their mean), and the worst by 2.5 eV, which can reverse the change on switching. So such a difference may come from the face that was found, and not from the film or electrode."], "members": [{"member": "Hf₀.₅Zr₀.₅O₂", "note": "Its cell has 26 Å², with an electrode strained by up to 8%. The film is reconstructed at the face that the polarisation points away from, which can move a barrier by several tenths of an eV. It has doubts on a distorted electrode and the k-mesh.", "HSE06's edges on r²SCAN+rVV10's line-up": 3.61}, {"member": "ZrO₂", "note": "Its cell has 27 Å², with an electrode strained by up to 8%. The film is reconstructed at the face that the polarisation points towards, which can move a barrier by several tenths of an eV. It has doubts on a distorted electrode.", "HSE06's edges on r²SCAN+rVV10's line-up": 3.78}]}, {"quantity": "the electron barrier at the top electrode, with the polarisation pointing towards it, in eV", "methods_and_checks": ["Each is a shorted, periodic stack at 0 K, relaxed in r²SCAN+rVV10 in VASP from one domain, with interfaces that the learned potential PET-MAD proposed. The other methods are single points on that structure. The electrodes are strained onto the film, by amounts and in cells that can differ between members. An alloy is one ordered arrangement. A stack with an electrode of pure Fe, Co or Ni has collinear spin, and any other has no spin, even if it's magnetic. A barrier is the distance from the Fermi level to the film's band edge, extrapolated to its outermost cations along the straight line of the electrostatic potential at its middle's atoms, whose slope is the field. In a polar (001) fluorite that line is fitted with a tail from each face, which falls to 31% a plane, so its field is the one that the middle would have without the faces' distortions. These ideal interfaces miss our marks against measured ones, which are rough, oxidised and full of defects. Our 52 barriers with HSE06's edges are a mean of 0.6 eV (28%) off, counting three that we couldn't calculate as wholly wrong, and their changes between electrodes 0.47 eV (94%), with 71% of signs right. In GaN the Fermi level always came out too near the valence band, by up to 1.2 eV. In our own tests, HSE06 in the whole stack differed from its edges alone by a mean of 0.15 eV, and by up to 0.7 (25%). An electrode twice as thick moved two stacks' barriers by up to 0.07 eV (3%), and Quantum ESPRESSO matched VASP's PBEsol barriers to a mean of 0.01 eV (under 1%). Faces of nearly the same energy can have very different barriers, and the search can miss a lower one. Between HfO₂, Hf₀.₅Zr₀.₅O₂ and ZrO₂ on one electrode, beyond the usual shift between those films, 30% of the barriers differed by over 0.25 eV (14% of their mean), and the worst by 2.5 eV, which can reverse the change on switching. So such a difference may come from the face that was found, and not from the film or electrode."], "members": [{"member": "Hf₀.₅Zr₀.₅O₂", "note": "Its cell has 26 Å², with an electrode strained by up to 8%. The film is reconstructed at the face that the polarisation points away from, which can move a barrier by several tenths of an eV. It has doubts on a distorted electrode and the k-mesh.", "r²SCAN+rVV10": 3.19, "PBEsol": 2.82, "LDA": 2.79, "RPBE": 2.9, "TASK": 3.7}, {"member": "ZrO₂", "note": "Its cell has 27 Å², with an electrode strained by up to 8%. The film is reconstructed at the face that the polarisation points towards, which can move a barrier by several tenths of an eV. It has doubts on a distorted electrode.", "r²SCAN+rVV10": 3.37, "PBEsol": 2.96, "LDA": 2.93, "RPBE": 3.04}]}, {"quantity": "the electron barrier at the top electrode, with the polarisation pointing away from it, with HSE06's band edges, in eV"}, {"quantity": "the electron barrier at the top electrode, with the polarisation pointing away from it, in eV"}, {"quantity": "the top electrode's electron barrier with the polarisation pointing away from it, less that with it pointing towards it, in eV"}, {"quantity": "the top electrode's effective screening length, in Å"}, {"quantity": "the field along the polarisation, in MV/cm"}]}